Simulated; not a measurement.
{"formula": "ZnGeAs2", "space_group": "I-42d", "property": "large polarons", "method": {"name": "r²SCAN, by Fröhlich's model and Feynman's solution of it, from the band masses, the Born charges and the vibrations at Γ", "program": "dft", "known_error": "In our tests on six simple semiconductors and halides, the electrons' coupling lay within 20% of the value that follows from measurements in five (listed by Devreese, arXiv:cond-mat/0004497) and was half of it in CuCl (whose measured phonon we took from memory), and holes, edges of d or f bands and compounds of Pb, Bi or Po weren't tested."}, "notes": ["Spin–orbit coupling is left out. Where an edge is made of the levels of As, other than s levels, it can change that carrier's mass severalfold, and the other values change with the mass.", "Masses are in electron masses, at the polar phonons' energy from each band edge, and α is the Fröhlich coupling. The model leaves out short-range forces, which can trap a carrier whatever its α."], "caution": "Some of these results are doubtful; see the notes after them.", "structure": {"cell": {"a": 5.672, "c": 11.203}, "sites": [["Zn", "4a", 0, 0, 0], ["Ge", "4b", 0, 0, 0.5], ["As", "8d", 0.2509, 0.25, 0.125]], "relaxed_in": "r²SCAN", "starting_structure": "a measured one from the Crystallography Open Database"}, "values": {"electron_frohlich_coupling": 0.032, "electron_polaron_binding_meV": 1.1, "electron_polaron_mass_m_e": 0.046, "hole_frohlich_coupling": 0.074, "hole_polaron_binding_meV": 2.4, "hole_polaron_mass_m_e": 0.24, "mean_longitudinal_polar_phonon_meV": 33}, "ground_state": {"method": "r²SCAN", "program": "dft", "energy_above_hull_meV_per_atom": 0, "magnetic_order": "none"}, "notes_on_the_results": {"notes": ["ε∞ is 13.56 and ε₀ is 15.1, and 1/ε∞ − 1/ε₀, as a mean over directions, is 0.00761. The longitudinal polar modes that screen most lie between 29 and 35 meV.", "Electrons, at Γ: the conductivity mass is 0.046, and α uses ⟨√m⟩² = 0.043. Summed over the polar modes, α is 0.03, and with a mean phonon of 33 meV the length √(ħ/2mω) is 51.8 Å. The polaron is bound by 1.1 meV, and its mass is 0.046.", "Holes, at Γ: the conductivity mass is 0.24, and α uses ⟨√m⟩² = 0.22. Summed over the polar modes, α is 0.07, and with a mean phonon of 33 meV the length √(ħ/2mω) is 23.0 Å. The polaron is bound by 2.4 meV, and its mass is 0.24. With the band's anisotropy, the coupling adds to the polaron's mass, to first order, as α = 0.09 would in a round band. By direction and band, the masses run from about 0.041 to 0.37 or more, so one mass stands for them only roughly.", "Each band within 0.12 eV of an edge is calculated out to 0.4 Å⁻¹ from it, and interpolated smoothly between the calculated directions. The conductivity mass is from the carriers' mean squared speed in those bands, by Boltzmann's weights. Their kT is set to two fifths of the phonons' energy, so that a parabolic band's current would be carried at that energy.", "For the coupling and the range of masses, a band is taken as a parabola in each direction, which understates α and the polaron's mass where it flattens further out. Where it doesn't reach the phonons' energy, the parabola is fitted where it comes nearest to that, and is rough. In the coupling, a split-off band counts by its Boltzmann factor at 300 K, or is left out if it's over 0.04 eV away and flat in some direction. A polaron's mass is the conductivity mass times the factor that Feynman's whole solution gives for the ellipsoid that best fits its band.", "With so narrow a calculated gap, ε∞ and a light band's mass can be far off, and the polarons' values with them.", "The remaining notes are on the crystal's structure and ground state.", "Only estimates put some other structures of this formula higher, so one may still be lower. They rest partly on a stored DFT result in the DFT code's r²SCAN+rVV10, shifted by a fit to the scale of the DFT code's r²SCAN, and partly on a structure that a learned potential relaxed, and DFT didn't.", "At its size, the gap in r²SCAN is typically 20 to 40% too narrow, by our tests, and can be under half the real one."]}, "run_times": {"this_property": ["r²SCAN DFPT Γ-point phonons, permittivity and Born charges with their ground state (8 atoms, 200 k-points, 4,320-point k-mesh for the field's response in a reduced basis): 29 min on 32 vCPUs (Intel Xeon).", "r²SCAN single point with band energies, 2 runs (8 atoms, 147 k-points): 39 s (bands at 49 k-points) and 66 s (bands at 169 k-points) on 4 vCPUs (Intel Xeon).", "Together these used 16 vCPU-hours."]}}